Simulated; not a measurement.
{"title": "F* + H* → HF(g), at two bonded surface atoms (Ge–F and Ge–H) on otherwise H-covered Ge(110)", "sort": "recombinative desorption", "process": "epitaxy on Ge from the vapour, or its doping, pretreatment or contamination", "equation": "F* + H* → HF(g)", "surface": "H-covered Ge(110): unreconstructed. Each dangling bond bears H, except at the reacting site. The site is two bonded surface atoms (Ge and Ge), of which the first bears F and the second H. In the equation, * marks a group on the surface.", "series": [{"series": "recombinative desorption, as the reaction changes (crystal: Ge; face: (110); cover of the other sites: H; site: two bonded surface atoms)", "what_changes": "the reaction", "here": "F* + H* → HF(g), at two bonded surface atoms (Ge–F and Ge–H)"}, {"series": "recombinative desorption, as the crystal changes (reaction: F* + H* → HF(g); face: (110); cover of the other sites: H; site: two bonded surface atoms)", "what_changes": "the crystal", "here": "Ge, at two bonded surface atoms (Ge–F and Ge–H)"}, {"series": "recombinative desorption, as the face changes (reaction: F* + H* → HF(g); crystal: Ge; cover of the other sites: H)", "what_changes": "the face", "here": "(110), at two bonded surface atoms (Ge–F and Ge–H)"}, {"series": "recombinative desorption, as the site changes (reaction: F* + H* → HF(g); crystal: Ge; face: (110); cover of the other sites: H)", "what_changes": "the site", "here": "at two bonded surface atoms (Ge–F and Ge–H)"}, {"series": "recombinative desorption, as the site's atoms change (reaction: F* + H* → HF(g); crystal: Ge; face: (110); cover of the other sites: H; site: two bonded surface atoms)", "what_changes": "the site's atoms", "here": "at two bonded surface atoms (Ge–F and Ge–H)"}], "method": {"slab": "The slab has 5 atomic layers, and was built at the bulk's r²SCAN+rVV10 lattice constants. Its lowest layer is held, as is the underside's ending of H. The top's reconstruction and cover were chosen, and weren't tested against others. For this record DFT relaxed all but the 24 held atoms of the slab's 84 (Ge₆₀H₂₃F), in a periodic cell of 12.00 by 11.31 Å at 90° (1.36 nm²) that is 25 Å high.", "dft": "Plane-wave PAW DFT in our DFT code, with a cutoff of 570 eV (around which the plane waves fade out), a 2×2 mesh of k-points shifted from Γ by 0.5 and 0.5 of a step, Gaussian smearing of 0.02 eV and a dipole correction. Each gas is one molecule in a box, at the same cutoff. Structures were converged on r²SCAN+rVV10's own forces, to 0.03 eV/Å unless a doubt says otherwise, by our optimiser, in which a learned potential only chooses the next point. Each energy is then a single point with a search for lower electronic states, magnetic ones included. The values in HSE06-D3(BJ), rev-vdW-DF2 and RPBE are such single points on r²SCAN+rVV10's structures, and not those methods' own minima or saddles. RPBE has no dispersion term, so can put a state that dispersion binds, as it does a large adsorbed molecule, far too high.", "search": "Paths were searched with the potential PET-MAD (PET-MAD-S 1.6, learned from r²SCAN without spin), with D3(BJ) added. From 3 choices of reacting atoms it relaxed 189 poses with the bonds half made, tried to climb from 3 of them to saddles, and drove the bonds from 20 other starts, and found 23 paths, repeats included. One of the lowest paths was then tried in DFT. Each saddle has a negative curvature in DFT, and was followed down on both sides. A lower path, or another reaction altogether, may exist.", "clusters": "A value “on a cluster” is the slab's in HSE06-D3(BJ), plus the named method's less HSE06-D3(BJ)'s on H13FGe6, which is cut from each structure around the reacting atoms, with H on its 10 cut bonds. A gas is its own cluster. Those runs are our DFT code's, all-electron and scalar-relativistic, with the functionals in x2c-TZVPPall with added diffuse functions, and with no counterpoise correction. CCSD(T) is on restricted Hartree–Fock orbitals, with a frozen core and frozen natural orbitals, in x2c-TZVPPall, and MP2 adds the step to x2c-QZVPPall with diffuse functions, without extrapolating. Whatever the cluster leaves out, such as most of a molecule's binding by dispersion, stays the hybrid's. As a test of the cut, the change from r²SCAN+rVV10 to HSE06-D3(BJ) in the barrier differs by 0.01 eV between cluster and slab, or 0% of that value.", "zero_point_terms": "They are harmonic, from the vibrations of 10 atoms at and around the reacting bonds, with all the others held. Each is for r²SCAN+rVV10's own states, and needn't suit a method whose value is between others."}, "known_errors": ["This sort of step missed our check against measurements. Against 6 measured barriers to the desorption of H₂ from Si, Ge and diamond, and of HCl and HBr from Ge, with zero-point terms added and the lowest of our mechanisms for each, r²SCAN+rVV10 was off by 0.33 eV on average (15% of their mean size), and too high in 4. On the same structures the error was 0.34 eV (15%) in HSE06-D3(BJ), 0.43 eV (19%) in rev-vdW-DF2, 0.49 eV (21%) in RPBE. Of 8 differences over 0.3 eV between those cases, r²SCAN+rVV10 had the right sign in 8, and was off by 0.63 eV (39%) on average. Most of the references rest on desorption peaks with an assumed prefactor, and are uncertain by about 15%. The largest misses, on diamond, are each for one mechanism. ", "In 94 random steps of this kind, a second search with two to four times the tries found a path more than 0.1 eV lower, or one with no barrier, in 6, where barriers averaged 1.0 eV. Six slower ones hadn't ended, and neither search can find a mechanism that wasn't among its routes.", "On our structures, mostly of non-metals, VASP's single points repeated 133 of r²SCAN+rVV10's barriers to 0.008 eV on average (1% of their mean size), and 159 reaction energies to 0.012 eV (1%). A finer k-mesh moved such values by under 0.01 eV on average (under 1%), and by 0.17 eV at most.", "Energies are electronic ones, extrapolated to no smearing, with no zero-point, thermal or entropy terms and no spin–orbit coupling. They hold for this slab and coverage, and the slab's size wasn't varied for this case."], "reacting_bonds": {"site_and_mechanism": "the two groups join and leave", "bonds_to_form": ["F83–H84"], "bonds_to_break": ["Ge4–H84"], "bonds_free_to_break_or_stay": ["Ge8–F83"]}, "outcome": "One saddle was found on the path.", "values": [{"quantity": "barrier", "definition": "The energy of the saddle less that of the surface before the step.", "eV": {"r²SCAN+rVV10": 2.09, "CCSD(T) on a cluster": 2.31, "HSE06-D3(BJ)": 2.16, "rev-vdW-DF2": 1.88, "RPBE": 1.97, "ωB97M-V on a cluster": 2.28}, "agreement": "The slab's 3 methods with dispersion span 0.28 eV, or 13% of r²SCAN+rVV10's value.", "zero_point_term_to_add_eV": {"r²SCAN+rVV10": -0.08}}, {"quantity": "reverse barrier", "definition": "The energy of the saddle less that of the path's end.", "eV": {"r²SCAN+rVV10": 0.62, "CCSD(T) on a cluster": 0.89, "HSE06-D3(BJ)": 0.81, "rev-vdW-DF2": 0.78, "RPBE": 0.84, "ωB97M-V on a cluster": 0.84}, "agreement": "The slab's 3 methods with dispersion span 0.19 eV, or 31% of r²SCAN+rVV10's value.", "zero_point_term_to_add_eV": {"r²SCAN+rVV10": -0.12}}, {"quantity": "reaction energy", "definition": "The energy of the products apart less that of the surface before the step. It's negative where the step releases energy. The surface after is the lowest of 3 relaxed forms.", "eV": {"r²SCAN+rVV10": 1.83, "CCSD(T) on a cluster": 1.71, "HSE06-D3(BJ)": 1.66, "rev-vdW-DF2": 1.4, "RPBE": 1.18, "ωB97M-V on a cluster": 1.82}, "agreement": "The slab's 3 methods with dispersion agree on the sign, and span 0.43 eV, or 23% of r²SCAN+rVV10's value. RPBE, without dispersion, has the same sign as r²SCAN+rVV10.", "zero_point_term_to_add_eV": {"r²SCAN+rVV10": -0.01}}, {"quantity": "reaction energy before anything leaves", "definition": "The energy of the path's end less that of the surface before the step.", "eV": {"r²SCAN+rVV10": 1.47, "CCSD(T) on a cluster": 1.43, "HSE06-D3(BJ)": 1.35, "rev-vdW-DF2": 1.1, "RPBE": 1.13, "ωB97M-V on a cluster": 1.45}, "agreement": "The slab's 3 methods with dispersion agree on the sign, and span 0.37 eV, or 25% of r²SCAN+rVV10's value. RPBE, without dispersion, has the same sign as r²SCAN+rVV10.", "zero_point_term_to_add_eV": {"r²SCAN+rVV10": 0.04}}, {"quantity": "desorption energy of what leaves", "definition": "The energy of the products apart less that of the path's end. It includes the surface's relaxation afterwards, and no barrier to it was searched for.", "eV": {"r²SCAN+rVV10": 0.35, "CCSD(T) on a cluster": 0.29, "HSE06-D3(BJ)": 0.31, "rev-vdW-DF2": 0.3, "RPBE": 0.05, "ωB97M-V on a cluster": 0.37}, "agreement": "The slab's 3 methods with dispersion agree on the sign, and span 0.05 eV, or 14% of r²SCAN+rVV10's value. RPBE, without dispersion, has the same sign as r²SCAN+rVV10.", "zero_point_term_to_add_eV": {"r²SCAN+rVV10": -0.05}}], "rate_constants": {"about": "log₁₀ of rates in s⁻¹ over one saddle at one site, by harmonic transition-state theory. Each takes its method's energies, and r²SCAN+rVV10's quantum vibrations of the atoms that the zero-point terms cover, with those under 50 cm⁻¹ raised to that. The spread is that of the methods with dispersion. It isn't the whole error, since tunnelling, other paths, anharmonic motion and the other atoms' entropy are left out. None is given where a barrier is too low for the theory, or from a molecule that the method binds by under 3kT. They haven't been checked against measurements, and aren't rates of growth or etching.", "tables": [{"of": "From the surface before the step over the saddle.", "rates": [{"celsius": 300, "log10_per_second": {"r²SCAN+rVV10": -4.7, "CCSD(T) on a cluster": -6.7, "HSE06-D3(BJ)": -5.3, "rev-vdW-DF2": -2.9, "RPBE": -3.7, "ωB97M-V on a cluster": -6.4}, "spread_in_decades": 3.8}, {"celsius": 400, "log10_per_second": {"r²SCAN+rVV10": -2.0, "CCSD(T) on a cluster": -3.7, "HSE06-D3(BJ)": -2.6, "rev-vdW-DF2": -0.5, "RPBE": -1.2, "ωB97M-V on a cluster": -3.5}, "spread_in_decades": 3.2}, {"celsius": 500, "log10_per_second": {"r²SCAN+rVV10": -0.1, "CCSD(T) on a cluster": -1.5, "HSE06-D3(BJ)": -0.5, "rev-vdW-DF2": 1.3, "RPBE": 0.7, "ωB97M-V on a cluster": -1.3}, "spread_in_decades": 2.8}]}, {"of": "Backwards from the path's end over the saddle. The molecule can desorb instead, so this doesn't rank gases by how readily they react.", "rates": [{"celsius": 300, "log10_per_second": {"r²SCAN+rVV10": 7.4, "CCSD(T) on a cluster": 5.1, "HSE06-D3(BJ)": 5.7, "rev-vdW-DF2": 6.0, "RPBE": null, "ωB97M-V on a cluster": 5.5}, "spread_in_decades": 2.3}, {"celsius": 400, "log10_per_second": {"r²SCAN+rVV10": 8.1, "CCSD(T) on a cluster": 6.1, "HSE06-D3(BJ)": 6.6, "rev-vdW-DF2": 6.9, "RPBE": null, "ωB97M-V on a cluster": 6.4}, "spread_in_decades": 2.0}, {"celsius": 500, "log10_per_second": {"r²SCAN+rVV10": 8.6, "CCSD(T) on a cluster": 6.8, "HSE06-D3(BJ)": 7.3, "rev-vdW-DF2": 7.5, "RPBE": null, "ωB97M-V on a cluster": 7.1}, "spread_in_decades": 1.8}]}]}, "states": {"about": "All of these are r²SCAN+rVV10's, unless a key names another method. An atom's number is its place in the cell, and a bonded neighbour is any atom within about 1.3 times the sum of the covalent radii, which at a saddle can be a mere contact. Energies count from the surface before the step, with any arriving gas far away. An imaginary wavenumber is from DFT's curvature along a direction that the optimiser's model gave, so its size is a lower limit. Stiff vibrations are the harmonic ones above 1300 cm⁻¹, of the atoms around the reacting bonds alone. Bader's charges are left out where their basins were doubtful, and on a slab with covalent bonds between like atoms, where their signs can mislead. Löwdin's are on another scale, and are too positive by the electrons that their orbitals miss, as their mean shows. A slab's gap and edges are those of the whole thin slab at its k-points, surface states and underside included, so they aren't the material's own. Those points omit Γ, so they can overstate even the slab's gap, and serve only to compare states. Where a molecule has no bound empty level, its LUMO is a state of its box. The dipole is the whole cell's, and is positive where its positive end is on top.", "in_order": [{"state": "the surface before the step", "is": "a minimum", "energy_eV": 0.0, "lengths_Å": {"F83–H84": 3.88, "Ge4–H84": 1.54, "Ge8–F83": 1.77}, "stiff_vibrations_per_cm": [2047, 2049, 2053], "bonded_neighbours_Å": {"Ge4": "H84 1.54, Ge7 2.43, Ge8 2.44, Ge16 2.44", "Ge8": "F83 1.77, Ge20 2.44, Ge5 2.44, Ge4 2.44", "F83": "Ge8 1.77", "H84": "Ge4 1.54"}, "loewdin_charges_e": {"Ge4": 0.07, "Ge8": 0.58, "F83": -0.49, "H84": -0.02, "mean of all atoms": 0.03}, "gap_eV": {"r²SCAN+rVV10": 2.13, "HSE06-D3(BJ)": 2.49}, "band_edges_from_the_vacuum_eV": {"r²SCAN+rVV10": {"highest_filled": -5.18, "lowest_empty": -3.05}, "HSE06-D3(BJ)": {"highest_filled": -5.35, "lowest_empty": -2.86}}, "dipole_e_Å": -0.15}, {"state": "the path's start", "is": "a minimum", "energy_eV": 0.0, "lengths_Å": {"F83–H84": 3.88, "Ge4–H84": 1.54, "Ge8–F83": 1.77}}, {"state": "the saddle", "is": "a saddle", "energy_eV": 2.09, "lengths_Å": {"F83–H84": 1.24, "Ge4–H84": 1.81, "Ge8–F83": 2.02}, "angles_deg": {"Ge4–H84–F83": 133, "Ge8–F83–H84": 82}, "imaginary_wavenumber_per_cm": 1132, "stiff_vibrations_per_cm": [2036, 2053], "bonded_neighbours_Å": {"Ge4": "H84 1.81, Ge8 2.44, Ge7 2.45, Ge16 2.46", "Ge8": "F83 2.02, Ge20 2.42, Ge5 2.43, Ge4 2.44", "F83": "H84 1.24, Ge8 2.02", "H84": "F83 1.24, Ge4 1.81"}, "loewdin_charges_e": {"Ge4": -0.15, "Ge8": 0.41, "F83": -0.43, "H84": 0.27, "mean of all atoms": 0.03}, "gap_eV": {"r²SCAN+rVV10": 1.79, "HSE06-D3(BJ)": 2.18}, "dipole_e_Å": -0.14}, {"state": "the path's end", "is": "a minimum", "energy_eV": 1.47, "lengths_Å": {"F83–H84": 0.95, "Ge4–H84": 4.15, "Ge8–F83": 2.58}, "stiff_vibrations_per_cm": [2004, 2043, 3514], "bonded_neighbours_Å": {"Ge4": "Ge8 2.44, Ge7 2.50, Ge16 2.55", "Ge8": "Ge20 2.44, Ge4 2.44, Ge5 2.44", "F83": "H84 0.95", "H84": "F83 0.95"}, "loewdin_charges_e": {"Ge4": -0.09, "Ge8": 0.28, "F83": -0.42, "H84": 0.48, "mean of all atoms": 0.03}, "gap_eV": {"r²SCAN+rVV10": 1.28, "HSE06-D3(BJ)": 1.63}, "dipole_e_Å": -0.06}, {"state": "the surface after the step", "is": "a minimum", "stiff_vibrations_per_cm": [2015, 2043], "bonded_neighbours_Å": {"Ge4": "Ge8 2.43, Ge7 2.50, Ge16 2.57", "Ge8": "Ge4 2.43, Ge5 2.43, Ge20 2.43"}, "loewdin_charges_e": {"Ge4": -0.08, "Ge8": 0.18, "mean of all atoms": 0.03}, "gap_eV": {"r²SCAN+rVV10": 0.98, "HSE06-D3(BJ)": 1.33}, "band_edges_from_the_vacuum_eV": {"r²SCAN+rVV10": {"highest_filled": -5.0, "lowest_empty": -4.02}, "HSE06-D3(BJ)": {"highest_filled": -5.14, "lowest_empty": -3.81}}, "dipole_e_Å": -0.06}, {"state": "the leaving gas", "is": "a molecule of HF", "lengths_Å": {"F83–H84": 0.92}, "stiff_vibrations_per_cm": [4093], "bonded_neighbours_Å": {"F83": "H84 0.92", "H84": "F83 0.92"}, "loewdin_charges_e": {"F83": -0.46, "H84": 0.53, "mean of all atoms": 0.04}, "homo_lumo_gap_eV": {"r²SCAN+rVV10": 9.74, "HSE06-D3(BJ)": 10.74}}]}, "structures": {"about": "Positions in Å of the reacting groups and the atoms that hold them, with the vacuum along +z. The slab is periodic in its plane, so two bonded atoms may be printed a cell apart. The minima and saddles are r²SCAN+rVV10's.", "the path's start": "Ge4 1.97 4.25 15.21; Ge5 6.02 4.25 15.21; Ge7 -0.01 5.65 15.20; Ge8 4.00 5.60 15.12; Ge16 2.00 2.82 13.22; Ge20 4.00 7.09 13.19; F83 4.00 6.68 16.53; H84 2.00 3.36 16.46", "the saddle": "Ge4 1.94 4.07 15.36; Ge5 6.01 4.24 15.13; Ge7 0.05 5.62 15.16; Ge8 3.91 5.43 14.87; Ge16 1.99 2.77 13.28; Ge20 4.01 7.20 13.21; F83 3.62 5.79 16.83; H84 2.87 4.80 16.73", "the path's end": "Ge4 1.92 3.95 15.65; Ge5 5.96 4.27 15.17; Ge7 0.08 5.57 15.20; Ge8 3.78 5.33 14.88; Ge16 2.04 2.91 13.33; Ge20 3.98 7.07 13.20; F83 3.71 7.17 16.69; H84 3.06 7.84 16.55"}, "run_times": ["relaxations with the learned potential PET-MAD and D3(BJ) (84 atoms): 29 s on 8 vCPUs (AMD EPYC).", "search for the step's paths with the learned potential PET-MAD and D3(BJ) (84 atoms): 1,123 s on 16 vCPUs (AMD EPYC).", "r²SCAN+rVV10 relaxation in our DFT code, with the learned potential PET-MAD choosing the steps, 4 runs (82 to 84 atoms): 93 to 243 s each on 16 vCPUs (AMD EPYC, Intel Xeon).", "r²SCAN+rVV10 single point in our DFT code, with a search for lower electronic states, 8 runs (82 to 84 atoms): 168 to 824 s each on 16 vCPUs (AMD EPYC, Intel Xeon).", "r²SCAN+rVV10 search for saddles and their ends in our DFT code, with the learned potential PET-MAD choosing the steps (84 atoms): 1,822 s on 16 vCPUs (Intel Xeon).", "r²SCAN+rVV10 relaxation of a molecule in our DFT code, with the learned potential PET-MAD choosing the steps (2 atoms): 21 s on 8 vCPUs (Intel Xeon).", "r²SCAN+rVV10 single point of a molecule in our DFT code, with a search for lower electronic states (2 atoms): 18 s on 8 vCPUs (AMD EPYC 9755).", "rev-vdW-DF2 single point of a molecule in our DFT code, with a search for lower electronic states (2 atoms): 19 s on 8 vCPUs (Intel Xeon).", "RPBE single point of a molecule in our DFT code, with a search for lower electronic states (2 atoms): 5 s on 8 vCPUs (AMD EPYC 9755).", "HSE06-D3(BJ) single point of a molecule in our DFT code, with a search for lower electronic states (2 atoms): 13 s on 8 vCPUs (AMD EPYC 9755).", "rev-vdW-DF2 single point in our DFT code, with a search for lower electronic states (84 atoms): 120 s on 16 vCPUs (AMD EPYC).", "RPBE single point in our DFT code, with a search for lower electronic states (84 atoms): 110 s on 16 vCPUs (AMD EPYC).", "HSE06-D3(BJ) single point in our DFT code, with a search for lower electronic states (84 atoms): 28 s on one H100.", "rev-vdW-DF2 single points on 3 structures in our DFT code, with a search for lower electronic states (84 atoms): 371 s on 16 vCPUs (AMD EPYC).", "RPBE single points on 3 structures in our DFT code, with a search for lower electronic states (84 atoms): 760 s on 16 vCPUs (Intel Xeon).", "HSE06-D3(BJ) single points on 3 structures in our DFT code, with a search for lower electronic states (84 atoms): 80 s on one H100.", "r²SCAN+rVV10 force constants by finite differences in our DFT code, 4 runs (82 to 84 atoms): 1,006 to 1,584 s each on 16 vCPUs (AMD EPYC, Intel Xeon).", "r²SCAN+rVV10 force constants by finite differences in our DFT code (2 atoms): 34 s on 8 vCPUs (AMD EPYC 9755).", "single points of a molecule or a capped cluster in HSE06-D3(BJ), ωB97M-V, r²SCAN+rVV10, in a triple-zeta basis, in our DFT code, 5 runs (2 to 20 atoms): 3 to 47 s each on 8 vCPUs (AMD EPYC 9755, Intel Xeon).", "CCSD(T) of a molecule or a capped cluster in a triple-zeta basis, with MP2 in a quadruple-zeta one, in our DFT code, 4 runs (18 to 20 atoms): 86 to 361 s each on 32 vCPUs (AMD EPYC, AMD EPYC 9755, Intel Xeon).", "CCSD(T) of a molecule or a capped cluster in a triple-zeta basis, with MP2 in a quadruple-zeta one, in our DFT code (2 atoms): 3 s on 8 vCPUs (AMD EPYC 9755)."]}